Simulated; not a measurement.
{"formula": "AgInW2O8", "space_group": "P2/c", "property": "point defect", "of": {"defect": "O vacancy", "site": ["O", "4g", 0.1476, 0.1319, 0.6197]}, "method": {"name": "DD-RSH-CAM supercell at one k-point, with the atoms held where r²SCAN left them after a search in PBEsol, and corrected for its size", "program": "VASP 6.6.1, with our DFT code for the band gap and the permittivities, and pydefect 0.10.1 for the correction", "known_error": "Seven anion vacancies' levels were 0.2 eV from measured ones on average."}, "notes": ["Only the nearest neighbours are listed, so longer bonds may be left out.", "The remaining notes are on the crystal's structure and ground state.", "r²SCAN puts Cu's and Ag's filled d levels too high, so such a compound's gap is typically 0.8 to 1.5 eV too narrow, and can close."], "caution": "Some of these results are doubtful; see the notes after them.", "values": {"host_band_gap_eV": 4.71, "stable_charges": null, "transition_levels": [{"charges": "+2/+1", "above_valence_band_eV": 2.39, "below_conduction_band_eV": 2.32}, {"charges": "+1/-1", "above_valence_band_eV": null, "below_conduction_band_eV": null}]}, "structure": {"cell": {"a": 10.271, "b": 5.84, "c": 5.039, "beta": 90.84}, "sites": [["Ag", "2e", 0, 0.186, 0.25], ["In", "2f", 0.5, 0.1858, 0.25], ["W", "4g", 0.2597, 0.3223, 0.7549], ["O", "4g", 0.1476, 0.1319, 0.6197], ["O", "4g", 0.1714, 0.4051, 0.0622], ["O", "4g", 0.369, 0.3961, 0.4514], ["O", "4g", 0.3847, 0.1234, 0.8963]], "relaxed_in": "r²SCAN", "starting_structure": "a calculated one from the Materials Project"}, "ground_state": {"method": "r²SCAN", "program": "our DFT code", "energy_above_hull_meV_per_atom": 0, "magnetic_order": "none"}, "notes_on_the_results": {"notes": ["Charges from +2 to −2 were calculated, in a supercell of 96 atoms whose images lie 11.6 Å apart. There, at one mean-value k-point, away from Γ, VASP relaxed twelve defect structures with PBEsol, and then, with r²SCAN, the best at each charge that the defect held. A relaxation stops, often at its first step in the second functional, once it is predicted to gain under 4 meV more in the first or 8 meV in the second, and that gain is counted. One that runs out of steps may have up to 50 meV left. The size correction (after Kumagai and Oba) uses a static permittivity of 11.0 to 17.4 by axis. Of three sites it is on the one that is lowest at a charge of +2, by 0.23 and 0.64 eV in PBEsol. Its other charges were started only there, and on another site its levels may differ. Of the four sites that O has, only three were calculated.", "VASP then ran DD-RSH-CAM on five of the defect's structures and on the perfect cell, with the atoms held. Those are the states that were stable in r²SCAN or might become so, and the hybrid hasn't tested any other charge. The valence-band top is the perfect cell's highest level, moved by r²SCAN's step from its k-point to the true top, and the gap of 4.7 eV is DD-RSH-CAM's by our DFT code. These values leave out spin–orbit coupling, which narrows the ground state's gap by 0.08 eV. DD-RSH-CAM's share of exact exchange falls from 100% at short range to 20% at long range, which is the inverse of the crystal's electronic permittivity, and is half way between at 0.3 Å. Where a band edge is made of d levels whose shell isn't full, DD-RSH-CAM's gap can be far too wide: by 1 to 3 eV in the monoxides from MnO to NiO (Liu et al., 2020, J. Phys.: Condens. Matter 32, 015502). In our tests it is 0.7 eV too wide in TiO₂, whose shell is empty, and in LiCoO₂, whose cobalt has no moment, it is 6.5 eV where HSE06 gives 4.2.", "At a charge of 0 it was run only without spin, between two states that have spin. So a lower state there may have been missed, and the level that skips it isn't settled.", "As the Fermi level rises through the gap, the defect's charge seems to go from +2 to +1, then −1. (+2/+1) lies 2.39 eV above the valence-band top and 2.32 eV below the conduction-band bottom. (+1/−1) isn't settled, and came out 3.73 eV above the valence-band top and 0.98 eV below the conduction-band bottom. It takes more than one electron at once (negative U), and there the charge 0 lies 0.19 eV higher.", "Counting from the valence-band top, the study from r²SCAN's energies, in HSE06's gap of 3.5 eV, has (+2/+1) at 1.92 eV; (+1/0) at 2.53 eV; (0/−1) at 2.76 eV; (−1/−2) at 3.52 eV. That puts (+2/+1) 1.59 eV, (+1/0) 0.99 eV, (0/−1) 0.76 eV and (−1/−2) 0.00 eV below HSE06's conduction-band bottom.", "At a charge of +2, its nearest W (at first 1.73 Å away) moves about 0.5 Å outwards. At a charge of +1, with one unpaired electron and 80% of the atoms' spin on one W, its nearest W (at first 1.73 Å away) moves about 0.45 Å outwards. At a charge of −1, with one unpaired electron and 72% of the atoms' spin on one W, one Ag atom nearby moves 1.2 Å towards the site, and then has 3 O at 2.20 to 2.68 Å and 1 Ag at 2.53 Å, while one other Ag atom moves 0.6 Å towards the site.", "At a charge of 0, DD-RSH-CAM leaves a force of 1.8 eV/Å, net of any in the perfect cell, on an atom of a localised state that misses being stable by 0.19 eV, so that state might gain up to some tenths of an eV by relaxing.", "The study in r²SCAN has these doubts, which the hybrid hasn't tested. A separate search, for the crystal's neutral vacancies, which our DFT code relaxed from a learned potential's guesses, found this defect lower, with a formation energy at the valence-band top of 3.05 eV at a charge of 0, though perhaps on another site. So a stable charge or a level may be missing or wrong here.", "Another form of this crystal is 3 meV per atom lower, so this one may be unstable to a distortion that this supercell can't hold."]}, "run_times": {"this_property": ["Our DFT code, r²SCAN DFPT permittivity and Born charges with their ground state (24 atoms, 48 k-points, further k-points of its own for the field's response): 35 s on 16 vCPUs (AMD EPYC).", "Our DFT code, RPA@r²SCAN dielectric matrix at one q-point with its ground state (24 atoms, 2 k-points, 1,261 empty bands, 150 eV screening cutoff): 39 s on 16 vCPUs (AMD EPYC).", "Our DFT code, DD-RSH-CAM single point (24 atoms, 36 k-points): 2.4 min on 16 vCPUs (AMD EPYC).", "Our DFT code, DD-RSH-CAM's screened stand-in single point with band energies (24 atoms, 36 k-points, bands at 6 k-points): 4.5 min on 16 vCPUs (AMD EPYC).", "Our DFT code, r²SCAN single point (24 atoms, 36 k-points): 15 s on 4 vCPUs (AMD EPYC).", "Our DFT code, HSE06 single point with band energies (24 atoms, 36 k-points, bands at 6 k-points): 3.8 min on 16 vCPUs (AMD EPYC).", "Our DFT code, r²SCAN single point with band energies (24 atoms, 64 k-points, bands at 4 k-points): 21 s on 4 vCPUs (AMD EPYC).", "Our DFT code, r²SCAN DFPT Γ-point phonons, permittivity and Born charges with their ground state (24 atoms, 48 k-points, further k-points of its own for the field's response): 87 s on 16 vCPUs (AMD EPYC).", "pydefect, finite-size charge corrections, 19 runs: 2 to 3 s each on 4 vCPUs (Intel Xeon), summing to 41 s.", "Its runs, timed or not, include those on the perfect crystal, and the semilocal search for the defect's structures."]}}